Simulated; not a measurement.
{"step": "Al(C2H5)3* → Al(C2H5)2* + C2H5*", "covered_by": "Cl*, 6 in the cell, or 5.9 a nm²", "face": "RhAl(110)", "about": "Part of a network of reactions for the thermal atomic layer deposition of RhAl on itself. The slab was cut from the crystal at rev-vdW-DF2's lattice (a = 2.990 Å), and is 6.4 Å thick, with its lowest 50% of atoms held and Al and Rh outermost. In rev-vdW-DF2 it had the lowest surface energy of 8 endings of 5 low-index faces that aren't polar, each in its smallest cell, at chemical potentials midway between those of the film's equilibria with its two neighbouring solids. In rev-vdW-DF2's tests of this slab with Cl, CO and an adatom, a finer k-mesh than the energies' moved an energy of adsorption by up to 0.04 eV (2.3%), a wider cell (where the site was the same) by 0.009 eV (0.5%), and more held layers by 0.06 eV (3.7%), where the percentages are of those energies' mean size.", "method": "Plane-wave PAW DFT in our DFT code. rev-vdW-DF2 made the structures and vibrations, from starts that learned potentials proposed, and r²SCAN+rVV10, optB88-vdW and RPBE are single points on those structures. optB88-vdW is close kin to rev-vdW-DF2, so their agreement shows little. RPBE has no dispersion, so it binds large fragments too weakly, to the slab and to each other. A star marks what is adsorbed. Energies are electronic, with no zero-point energy unless they say so. PET-MAD ran with D3 dispersion. The slab is Al32Rh32, with its lowest 32 atoms held, in a cell of 1.01 nm² by 25 Å, with a dipole correction. Its k-mesh is 2×2 shifted for structures and 3×3 for energies, which are extrapolated from a Gaussian smearing of 0.2 eV. Each energy had a search for lower electronic states. rev-vdW-DF2's also tested for a magnet, and the other methods have spin only where it found one. In a bond or a structure the slab's atoms are marked (s) and the layer's (l), and z is from the slab's highest atom under the layer alone. Atoms count as bonded within 1.22 times the sum of their covalent radii plus 0.1 Å, and hollows of different stacking aren't told apart. Wavenumbers are with the slab held still, so by the reduced mass the stretch of a bond to one of its atoms is too low, by up to about half where that atom is much the lighter. The layer is held still too, so the stretch of a heavy atom's bond to one of its light atoms can be several times too low. The layer's copies are spectators, and whatever the equation names is added to them. Every structure has that same count, which stay whole on the slab but are arranged anew, and its energy is taken against the layer alone, as its own search arranged it, which needn't be the lowest way. What is added can squeeze the spectators into the rest of a small cell, which can cost more than on a wide face at this coverage. Only a metal atom that is added, bare or in a complex, may bond to spectators, and not if one of its ligands is their like. Any other bond to one counts as another species, and so as another step. Whether such a layer would form, or last at a process's temperature, isn't tested here. Each reactant and product is at its lowest found, in a cell of its own with the whole layer. But Al(C2H5)3* was sought by landing the free molecule, so a lower form may lie behind a barrier. A path may pass through such a form, and the values still count from the given one.", "the_layer_alone_in_rev-vdW-DF2": {"copies_by_their_bonds": {"Cl to 1 Al and 1 Rh": 4, "Cl to 1 Al and 2 Rh": 2}}, "search": "The learned potential PET-MAD began 18 scans and 40 guesses with the bonds half made, tried tops in 80 further arrangements of the spectators, and refined the lowest. Another search began from a low pose of Al(C2H5)3* that DFT had relaxed. DFT tried only the lowest few paths, and a lower one may exist. Moves between sites, of the spectators too, are taken to be faster than the step.", "known_errors": ["Against 15 barriers of small molecules on Ru, Rh, Ir and NiAl, derived from measurements (three are those of functionals that match molecular beams, one of them RPBE), the mean absolute error was 0.41 eV (46% of the mean size) in rev-vdW-DF2, 0.50 (55%) in r²SCAN+rVV10, 0.35 (39%) in optB88-vdW and 0.16 (18%) in RPBE. On average rev-vdW-DF2 put the 7 from the gas 0.56 eV (77%) too low, the 5 splittings on the surface 0.29 eV (31%) too low and the 3 recombinations 0.28 eV (22%) too high. In rev-vdW-DF2, 29 differences between them of over 0.2 eV (0.87 on average) were 58% off, and 86% had the right sign. So rev-vdW-DF2 missed our pass mark (0.2 eV and 25%, with differences under 50% off and 85% right in sign). RPBE met it. Trends between faces are barely tested. No measured case had a halogen, a precursor or a large ligand, or was on Mo or a silicide.", "In all 26 whole reactions that were checked against tabulated enthalpies (of metal halides, carbonyls and RuO₄), all four methods put the way from the gaseous precursor to the film too far uphill, by a mean 1.6 to 1.9 eV a molecule (47% to 57% of the mean size). Their spread doesn't show this error, and how it's shared among the steps is unknown.", "That check is of clean faces. Among spectators only two values were checked, water's binding among O on Ru and CO's barrier to burning among O on Rh (with 0.44 of a layer, against the measured 0.5), and the mean absolute error was 0.18 eV (20% of the mean size) in rev-vdW-DF2, 0.33 (37%) in r²SCAN+rVV10, 0.18 (21%) in optB88-vdW and 0.27 (30%) in RPBE. These are too few for a pass.", "A lower arrangement may exist. A fragment that is no step's reactant has seldom had such a start.", "Of 161 random states and tops on covered faces, a search twice as long from another seed found one lower by over 0.1 eV for 29 (18%), by 1.12 eV at most, and only a higher one for 25. It found one for 1 of the 2 that had none.", "In 14 random cases with no spin in the narrower cells, VASP's r²SCAN+rVV10 gave the saddles' heights over their two ends within 0.008 eV of this program's on average (1.0% of their mean size), and 0.04 eV at worst."], "outcome": "The top is a saddle that was converged on DFT's forces, with a negative curvature along its mode. DFT relaxations from its two sides gave the structures before and after it. Those could stop at 0.05 eV/Å, so either may be a shelf and no true minimum.", "top_above_the_reactants_eV": {"covered": {"rev-vdW-DF2": 0.38, "r²SCAN+rVV10": 0.46, "optB88-vdW": 0.31, "RPBE": 0.22, "range": "0.24 eV, 70% of their mean size (0.15 eV without RPBE)"}, "clean": {"r²SCAN+rVV10": 0.14, "optB88-vdW": 0.29, "RPBE": 0.36}}, "top_above_the_free_molecule_eV": {"covered": {"rev-vdW-DF2": -0.69, "r²SCAN+rVV10": -0.76, "optB88-vdW": -0.88, "RPBE": 0.97, "range": "1.85 eV, 224% of their mean size (0.19 eV without RPBE)", "signs": "differ, but only by RPBE's"}, "clean": {"r²SCAN+rVV10": -1.84, "optB88-vdW": -1.43, "RPBE": 0.2}}, "rise_of_the_top_from_the_clean_face_eV": {"r²SCAN+rVV10": 1.09, "optB88-vdW": 0.55, "RPBE": 0.78, "signs": "agree"}, "rates": {"about": "By transition-state theory, at kT/h over the highest in free energy of the top and the two sides, with no tunnelling, diffusion or count of equivalent paths. Where two fragments meet, a constant is per site, and is to be multiplied by both coverages. The adsorbate's atoms vibrate harmonically on a rigid slab, with imaginary modes and those under 50 cm⁻¹ raised to that, which understates the entropy of what is loosely bound. They leave out the layer's own vibrations and the entropy of its arrangements. The products apart have no energy here, so no rise to them is counted.", "°C": [200, 300, 400], "forward": {"rev-vdW-DF2_zero_point_change_to_the_top_eV": 0.0, "rev-vdW-DF2_prefactor_over_the_top_at_300_°C_per_s": "2.9e+12", "log10_rate_constant_per_s": {"rev-vdW-DF2": [8.5, 9.2, 9.7], "r²SCAN+rVV10": [7.6, 8.5, 9.1], "optB88-vdW": [9.1, 9.7, 10.1], "RPBE": [10.1, 10.5, 10.8], "range": [2.5, 2.0, 1.7], "range_without_RPBE": [1.5, 1.2, 1.0]}}, "from_the_gas": {"about": "Of an ideal gas that is trapped at every collision, and then either leaves or takes this step, on 15 sites a nm². It assumes a free way to where the path begins, which may be a ready hole in the layer, so the real chance may be orders of magnitude lower.", "collisions_per_site_and_s_at_10_Pa": [7600.0, 6900.0, 6300.0], "log10_chance_per_collision_if_the_way_in_is_free": {"rev-vdW-DF2": [-0.7, -1.7, -2.4], "r²SCAN+rVV10": [-0.2, -1.1, -1.8], "optB88-vdW": [0.0, -0.3, -1.0], "RPBE": [-18.3, -16.3, -14.8], "range": [18.3, 16.0, 13.8], "range_without_RPBE": [0.7, 1.4, 1.4]}}}, "in_rev-vdW-DF2": {"apart": {"Al(C2H5)3*": "C to 1 Rh; Al to a spectator's Cl"}, "along_the_path": {"before": {"eV_against_the_top_on_the_structures_mesh": -0.36, "parting_Al1–C9_Å": 2.42, "bonded": "C to 1 Rh; Al to a spectator's Cl"}, "top": {"eV_against_the_top_on_the_structures_mesh": 0.0, "parting_Al1–C9_Å": 3.14, "bonded": "C to 1 Rh; Al to a spectator's Cl"}, "after": {"eV_against_the_top_on_the_structures_mesh": -0.34, "parting_Al1–C9_Å": 3.68, "bonded": "C to 1 Rh; Al to a spectator's Cl (×2)"}}, "at_the_top": {"bonds_to_the_slab_Å": {"C9–Rh(s)": [2.22]}, "own_bonds_Å": {"Al1–C2": 1.97, "C2–C5": 1.53, "C9–C12": 1.52, "Al1–C16": 1.97, "C16–C19": 1.54}, "bader_charge_e": 0.58, "bader_charges_e": {"Al1": 2.2, "C2": -0.67, "C5": 0.04, "C9": -0.16, "C12": 0.02, "C16": -0.68, "C19": 0.04}, "work_function_eV": {"the_layer_alone": 5.65, "with_it": 4.94}, "wavenumbers_cm-1": "27 61 67 78 89 97 103 124 131 155 186 203 225 233 237 243 279 292 409 558 560 623 626 659 891 898 915 928 942 948 985 990 995 1096 1173 1176 1208 1209 1216 1352 1362 1364 1372 1391 1397 1429 1434 1436 1444 1446 1454 2870 2902 2903 2907 2923 2931 2951 2957 2957 2973 2982 2991 3001 3013 3044", "to_the_nearest_spectators_Å": ["Al1–Cl(l) 2.23", "H13–Cl(l) 2.61", "H14–Cl(l) 2.77"], "structure_Å": "Al1 0.00 0.00 4.05; C2 0.97 -1.57 4.75; H3 0.30 -2.44 4.81; H4 1.20 -1.31 5.80; C5 2.27 -1.94 4.02; H6 2.99 -1.11 4.01; H7 2.08 -2.22 2.96; H8 2.76 -2.81 4.48; C9 -0.94 -2.20 2.02; H10 -0.81 -1.13 2.25; H11 0.02 -2.70 2.23; C12 -2.02 -2.81 2.91; H13 -2.94 -2.20 2.89; H14 -2.29 -3.83 2.60; H15 -1.68 -2.87 3.96; C16 -0.95 1.30 5.17; H17 -0.50 1.19 6.18; H18 -2.00 0.98 5.29; C19 -0.89 2.77 4.72; H20 -1.42 3.43 5.42; H21 0.15 3.13 4.64; H22 -1.36 2.90 3.73; Rh(s) -1.32 -2.00 -0.15; Cl(l) 1.07 0.90 2.31; Cl(l) -5.19 -1.53 1.77; Cl(l) -3.31 -6.25 1.74"}}, "notes": ["Al(C2H5)3* is bound differently on the clean face (Al to 1 Al and 2 Rh; C to 1 Rh), so the two faces' values are of unlike states.", "The two faces' tops are bound in unlike ways, so their difference includes a change of path.", "In RPBE the reactant lies above the free molecule at this structure, so barriers and rates from that state mean little there."], "doubts": ["The barrier to getting through the layer from the gas has no estimate here, and may be what limits this step.", "Some of these results are doubtful; see the notes after them."], "notes_on_the_results": {"doubts": ["On PET-MAD 11 of 56 starts of Al(C2H5)3* broke up, so it may split where it reaches the slab, as most of those starts put it in a ready hole in the layer. Its state is only the lowest that stayed whole.", "On a rigid slab the saddle has no imaginary mode, so its lowest one is left out of the rates."]}, "run_times": ["a search for a fragment's layers with the learned potential PET-MAD (80 atoms): 2,173 s on 16 vCPUs (AMD EPYC).", "anneals by molecular dynamics, and relaxations with a learned potential, and not DFT (70 atoms): 98 s on one shared H100.", "relaxations with a learned potential, and not DFT (70 atoms): 1 s on one shared H100.", "rev-vdW-DF2 relaxation of a slab in our DFT code, 5 runs (70 atoms): 57 to 176 s each on 16 vCPUs (AMD EPYC, Intel Xeon).", "rev-vdW-DF2 single point on a slab in our DFT code, with a search for lower electronic states, 4 runs (70 to 92 atoms): 27 to 768 s each on 16 vCPUs (AMD EPYC, Intel Xeon).", "a search for a fragment's poses with the learned potential PET-MAD (86 atoms): 1,067 s on 16 vCPUs (AMD EPYC).", "a search for a step's saddles with the learned potential PET-MAD, 3 runs (86 to 92 atoms): 948 to 2,289 s each on 16 vCPUs (AMD EPYC, Intel Xeon).", "a search for a fragment's poses among spectators with the learned potential PET-MAD (92 atoms): 1,044 s on 16 vCPUs (AMD EPYC).", "rev-vdW-DF2 search for a saddle and its ends in our DFT code, with the learned potential PET-MAD choosing the steps, 2 runs (92 atoms): 401 to 639 s each on 16 vCPUs (AMD EPYC).", "r²SCAN+rVV10 single point on a slab in our DFT code, with a search for lower electronic states, 2 runs (70 to 92 atoms): 138 to 399 s each on 16 vCPUs (Intel Xeon).", "optB88-vdW single point on a slab in our DFT code, with a search for lower electronic states, 2 runs (70 to 92 atoms): 39 to 42 s each on 16 vCPUs (AMD EPYC, Intel Xeon).", "RPBE single point on a slab in our DFT code, with a search for lower electronic states, 2 runs (70 to 92 atoms): 68 to 101 s each on 16 vCPUs (Intel Xeon).", "rev-vdW-DF2 force constants of an adsorbate by finite differences in our DFT code, 4 runs (92 atoms): 372 to 897 s each on 16 vCPUs (AMD EPYC, Intel Xeon)."]}